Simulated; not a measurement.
{"formula": "Rb2NbCl6", "space_group": "Fm-3m", "property": "band gap", "method": {"name": "HSE06, without phonons or spin–orbit coupling", "program": "dft", "known_error": "In our one test on a magnet of a 4d or 5d metal HSE06's gap was about 2 eV wider than the measured one, and in 44 magnetic insulators of 3d metals it missed by 0.7 eV on average."}, "notes": ["The least direct gap is taken within one spin.", "HSE06's band edges were sought on its k-mesh, at points where the ground state's bands lie at or near their edges, and where its own levels pointed to a narrower gap. So a place that symmetry doesn't fix is usually taken from those bands, and is only rough.", "An atomic sphere holds only a third to three quarters of a 4d or 5d ion's spin.", "Coordinates of k are in the reciprocal axes of the conventional cell.", "The remaining notes are on the crystal's structure and ground state.", "r²SCAN+rVV10 can choose the wrong magnetic order, or give one to a crystal that really has none."], "caution": "The crystal's structure or ground state is in some doubt; see the notes after the results.", "structure": {"cell": {"a": 9.951}, "sites": [["Rb", "8c", 0.25, 0.25, 0.25], ["Nb", "4a", 0, 0, 0], ["Cl", "24e", 0.2431, 0, 0]], "relaxed_in": "r²SCAN+rVV10", "starting_structure": "a calculated one from the Materials Project"}, "values": {"band_gap_eV": 1.47, "gap_type": "indirect", "valence_top_at": "near k = (0.94, 0.5, 0.06)", "conduction_bottom_at": "Γ", "least_direct_gap_eV": 1.68, "least_direct_gap_at": "near k = (0.58, 0.28, 0.28)", "sizes_of_the_largest_moments_within_atomic_spheres_μB": {"Nb": 0.64}}, "ground_state": {"method": "r²SCAN+rVV10", "program": "dft", "energy_above_hull_meV_per_atom": 0, "band_gap_eV": 0.31, "magnetic_order": "ferromagnetic"}, "notes_on_the_results": {"notes": ["Both edges belong to the majority spin.", "The remaining notes are on the crystal's structure and ground state.", "A distortion to a lower symmetry strains the crystal by up to 1.0% and shifts atoms by up to 0.01 Å, which is averaged out in the structure that is given."]}, "run_times": {"this_property": ["HSE06 single point with band energies (9 atoms, 3×3×3 k-mesh, bands at 5 k-points, spin-polarised): 24 s on 16 vCPUs (AMD EPYC)."]}}